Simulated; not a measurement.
{"formula": "CrTi(PO4)3", "space_group": "P1", "property": "refractive index and optical absorption", "method": {"name": "r²SCAN+U by independent particles, moved to HSE06's gap, without excitons, local fields, phonons or spin–orbit coupling", "program": "dft", "known_error": "We have no test on magnets, and in our tests on 54 other crystals with direct gaps over 1.2 eV, it missed the refractive index measured below the gap by 3% on average."}, "notes": ["HSE06 can hold up moments and open a false gap in a compound that is really a metal, as many with one d electron or a mixed valence are.", "The onsets share the error of HSE06's gap. In our tests on 44 magnetic insulators of 3d metals, HSE06 missed the measured gap, mostly an edge of absorption, by 0.7 eV on average, and was usually too wide.", "The remaining notes are on the crystal's structure and ground state.", "r²SCAN+U can choose the wrong magnetic order, or give one to a crystal that really has none.", "With a U, an order of the d orbitals can distort a crystal far more than it really does."], "caution": "Some of these results are doubtful; see the notes after them.", "values": {"refractive_index_at_long_wavelengths": 2.53, "electronic_permittivity": 6.39, "refractive_index_at_589_nm": 1.34, "refractive_index_at_589_nm_by_polarisation": {"at 31° from c": 1.42, "at 59° from b": 1.38, "at 59° from c": 1.45}, "birefringence_at_long_wavelengths": 0.417, "birefringence_at_589_nm": 0.064, "abbe_number": null, "onset_of_direct_absorption_at_1_per_μm_eV": 1.08, "onset_above_band_gap_eV": 0.04, "onset_of_direct_absorption_at_10_per_μm_eV": 1.33, "direct_absorption_at_589_nm_per_μm": 31, "efficiency_of_an_ideal_solar_cell_0.5_μm_thick_by_direct_absorption_percent": 30.7}, "structure": {"cell": {"a": 8.417, "b": 8.418, "c": 8.579, "alpha": 60.66, "beta": 60.69, "gamma": 60.5}, "sites": [["Cr", "1a", 0, 0, 0], ["Cr", "1a", 0.4991, 0.5005, 0.5005], ["Ti", "1a", 0.2335, 0.2285, 0.3355], ["Ti", "1a", 0.7288, 0.7326, 0.8362], ["P", "1a", 0.1283, 0.8201, 0.6783], ["P", "1a", 0.3201, 0.6281, 0.1781], ["P", "1a", 0.3978, 0.1219, 0.6641], ["P", "1a", 0.6218, 0.898, 0.1644], ["P", "1a", 0.8345, 0.3846, 0.6714], ["P", "1a", 0.8854, 0.3344, 0.1713], ["O", "1a", 0.0137, 0.3742, 0.5], ["O", "1a", 0.0618, 0.2769, 0.2185], ["O", "1a", 0.0775, 0.8379, 0.8714], ["O", "1a", 0.139, 0.807, 0.1647], ["O", "1a", 0.1708, 0.9974, 0.5197], ["O", "1a", 0.2181, 0.0819, 0.8265], ["O", "1a", 0.2933, 0.4644, 0.1736], ["O", "1a", 0.3045, 0.6364, 0.6666], ["O", "1a", 0.338, 0.5761, 0.3717], ["O", "1a", 0.3884, 0.1754, 0.4716], ["O", "1a", 0.4119, 0.2944, 0.6717], ["O", "1a", 0.4501, 0.082, 0.1824], ["O", "1a", 0.4998, 0.6662, 0.0206], ["O", "1a", 0.5783, 0.7205, 0.3283], ["O", "1a", 0.5797, 0.9476, 0.684], ["O", "1a", 0.6638, 0.4216, 0.617], ["O", "1a", 0.6737, 0.8878, 0.9727], ["O", "1a", 0.6994, 0.3468, 0.3392], ["O", "1a", 0.7813, 0.5592, 0.7192], ["O", "1a", 0.7963, 0.9089, 0.1717], ["O", "1a", 0.8457, 0.1978, 0.839], ["O", "1a", 0.8763, 0.5143, 0.0002], ["O", "1a", 0.9189, 0.1655, 0.1161], ["O", "1a", 0.9626, 0.7968, 0.6734]], "relaxed_in": "r²SCAN+U (U = 1 eV on Cr and 1.4 eV on Ti)", "starting_structure": "a calculated one from the Materials Project"}, "ground_state": {"method": "r²SCAN+U", "program": "dft", "energy_above_hull_meV_per_atom": 78, "magnetic_order": "ferromagnetic"}, "notes_on_the_results": {"notes": ["Every transition is moved up by 0.81 eV, which makes the least direct gap 1.05 eV, as in HSE06. That is also its band gap, to within 0.02 eV.", "The transition across r²SCAN+U's least direct gap, at Γ, is weak: its Kane energy 2|p|²/m is 0.02 eV, as a mean over polarisations. No transition at that point up to 3.0 eV higher has a mean Kane energy of 1 eV.", "Some polarisation reaches 1 per μm at 1.05 eV, and at 1.16 eV all of them do, a spread of 0.12 eV. The first polarisation lies at 30° from a and the last at 61° from c, 70° apart.", "Up to 8 eV, the mean ε₂, smoothed by 0.1 eV, has peaks of 8.7 at 1.6 eV, 2.4 at 3.6 eV and 3.7 at 5.1 eV.", "Light of 589 nm lies above the direct gap, so the index there is the real part of a complex one, which we haven't tested and which can change fast with the wavelength. The mean index doesn't rise from 656 nm to 486, where it is 1.98 and 1.45, so it has no Abbe number.", "Sunlight (AM1.5G) offers 46.0 mA/cm² above the band gap of 1.04 eV, of which a film 500 nm thick on a mirror, with no reflection at its front, absorbs 44.4. With only the radiative loss of a perfect absorber with that gap, a film's efficiency would be 30.7%. That is as uncertain as the absorption near the edge.", "The shift exceeds the gap that it corrects, so the strength of the absorption near the edge is uncertain. Where that absorption is strong, the index is uncertain too, even at long wavelengths. In a magnet one shift for all transitions is crude, and those within an ion's own shell, which colour many such crystals, are missing.", "The remaining notes are on the crystal's structure and ground state.", "The crystal's structure is within 0.1 Å of space group Cc.", "The crystal's relaxation began in space group R3c with 34 atoms in the primitive cell, and didn't keep that symmetry.", "In our tests on oxides of tetravalent or pentavalent Cr, so narrow a gap in r²SCAN with a U was typically a quarter of HSE06's. So it may be several times too narrow, though the only one that we could set against measurement was too wide."]}, "run_times": {"this_property": ["HSE06 single point with band energies (34 atoms, 3×3×3 k-mesh, bands at 9 k-points, spin-polarised): 2.0 min on 32 vCPUs (AMD EPYC).", "r²SCAN+U single point with independent-particle optics (34 atoms, 5×5×5 k-mesh, 230 bands, k·p interpolation between the k-points, spin-polarised): 5.9 min on 16 vCPUs (AMD EPYC).", "r²SCAN+U single point with independent-particle optics (34 atoms, 5×5×5 k-mesh, 1 k-point for the optics, 59 empty bands, spin-polarised): 5.5 min on 16 vCPUs (AMD EPYC).", "Together these used 4.1 vCPU-hours."]}}